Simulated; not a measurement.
{"formula": "BiSn4Te5", "space_group": "I4/m", "property": "Mössbauer parameters", "of": {"nucleus": "119Sn"}, "method": {"name": "r²SCAN+rVV10", "program": "dft", "known_error": "In our tests its isomer shifts missed 27 measured ones by 0.12 mm/s on average, and its splittings were typically a quarter off, and too large for tin(II)."}, "notes": ["The parameters are for atoms at rest. Velocities are for the γ ray of 23.87 keV. The splitting has the sign of eQVzz, for the excited level's tabulated quadrupole moment Q of −132 mb (Stone, IAEA, INDC(NDS)-0833, 2021).", "The isomer shift is against CaSnO₃ or SnO₂, from the density at the nucleus by a straight line that is fitted to the measured shifts of 27 sites. How well it ranks similar crystals hasn't been tested.", "Spin–orbit coupling is left out, which can move the gradients at and beside Bi, Sn and Te. In our tests it moved some heavy elements' by next to nothing, and Bi's in Bi₂Se₃ by over half.", "Where the asymmetry is near 1, the signs and Vzz's axis say little."], "values": {"sites": {"Sn": {"isomer_shift_mm_per_s": 3.44, "quadrupole_splitting_mm_per_s": 0.16, "Vzz_1e21_V_per_m2": -1.72, "asymmetry": 0.91, "Vzz_axis": "at right angles to c (towards a neighbouring Te)"}}}, "structure": {"cell": {"a": 10.018, "c": 6.37}, "sites": [["Bi", "2a", 0, 0, 0], ["Sn", "8h", 0.1997, 0.3996, 0], ["Te", "2b", 0, 0, 0.5], ["Te", "8h", 0.0999, 0.6985, 0]], "relaxed_in": "r²SCAN+rVV10", "starting_structure": "a calculated one from the Alexandria database"}, "ground_state": {"method": "r²SCAN+rVV10", "program": "dft", "energy_above_hull_meV_per_atom": 52, "magnetic_order": "none"}, "notes_on_the_results": {"notes": ["At Sn, a coarser mesh of k-points changes the quadrupole splitting by 0.01 mm/s.", "By Löwdin's projections, Sn's valence shell holds 1.87 s and 2.00 p electrons, of which the p orbital along the axis of Vzz holds 0.68 electrons, and the two across it 0.66 each on average. These counts move charge from anions to cations, so they compare only between sites with like neighbours, and to about 0.03 electron. In our tests an imbalance of under 0.2 electron followed the gradient poorly. In a few test crystals an s electron was worth about +3.6 mm/s of shift, and a p electron −0.4.", "The remaining notes are on the crystal's structure and ground state.", "Spin–orbit coupling takes the ground state's density of states at the Fermi level from 0.47 to 0.27 per eV per atom."]}, "run_times": {"this_property": ["r²SCAN+rVV10 single point with electric field gradients, 2 runs (10 atoms): 14 s (640 k-points) and 28 s (1,296 k-points) on 16 vCPUs (Intel Xeon).", "r²SCAN+rVV10 single point (10 atoms, 320 k-points): 14 s on 16 vCPUs (Intel Xeon).", "Together these used 15 vCPU-minutes."]}}